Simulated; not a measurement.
{"formula": "InAlTeO6", "space_group": "P-31c", "property": "spin–orbit splittings at the band edges", "method": {"name": "r²SCAN with spin–orbit coupling", "program": "dft", "known_error": "In our tests on 11 semiconductors with no atom heavier than tellurium, r²SCAN's split-off energies were typically 5% under the measured ones (in Carrier and Wei, arXiv:cond-mat/0403409), while its gaps are usually too narrow, and its spin splittings have had only one test against measurement (Sakano et al., arXiv:1205.3005)."}, "notes": ["The bands, and so the gap, were made self-consistent with spin–orbit coupling, with no atom moved.", "The crystal has an inversion, which with time reversal keeps every level twofold, so no band's spins are split.", "Coordinates of k are in the reciprocal axes of the conventional cell.", "The remaining notes are on the crystal's structure and ground state.", "The gap in r²SCAN is typically 20 to 30% too narrow, by our tests."], "values": {"r²SCAN_gap_without_the_coupling_eV": 2.83, "r²SCAN_gap_with_the_coupling_eV": 2.83, "valence_top_at": "near k = (0.58, −0.17, 0.33)", "conduction_bottom_at": "Γ", "valence_spin_splitting_meV": 0, "valence_spin_splitting_coefficient_α_eV_Å": 0, "conduction_spin_splitting_meV": 0, "conduction_spin_splitting_coefficient_α_eV_Å": 0}, "structure": {"cell": {"a": 4.998, "c": 9.197}, "sites": [["In", "2b", 0, 0, 0], ["Al", "2c", "1/3", "2/3", 0.25], ["Te", "2d", "2/3", "1/3", 0.25], ["O", "12i", 0.0031, 0.3611, 0.1371]], "relaxed_in": "r²SCAN", "starting_structure": "a calculated one from the Alexandria database"}, "ground_state": {"method": "r²SCAN", "program": "dft", "energy_above_hull_meV_per_atom": 12, "magnetic_order": "none"}, "notes_on_the_results": {"notes": ["Without the coupling, neither edge is a threefold level that lies clear of the other bands, so no split-off energy is given."]}, "run_times": {"this_property": ["r²SCAN+SOC single point with band energies (18 atoms, 48 k-points, with a search for the band edges over many further k-points): 13 s on 16 vCPUs (AMD EPYC)."]}}